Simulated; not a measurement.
{"material": "GaN with Gd on 8.33% of the cation sites, as a (0001) film at -3% biaxial strain", "series": ["GaN with 4 X on cation sites, in a cell of 48 formula units, as a film at -3% strain: the element X changes", "GaN with 4 Gd on cation sites, in a cell of 48 formula units, as a film: the strain changes", "GaN with n Gd on cation sites, in a cell of 48 formula units, as a film at -3% strain: the number n changes"], "method": "Plane-wave PAW DFT in our DFT code, with static nuclei, in a neutral periodic cell of 48 formula units, Ga44Gd4N48. Structures were searched with the learned potential PET-MAD, which also proposed the steps, and relaxed on r²SCAN+rVV10's forces at the k-point (¼, ¼, ¼). Values in r²SCAN, PBEsol and LDA are each relaxed again in that functional, on its own lattice, and HSE06's are single points on the r²SCAN+rVV10 structures. Energies, gaps and charges are taken on four k-points that include Γ, after a search for lower electronic states, which also tries spin in the main method, and in the others if the gap is narrow. A gap is between the last filled and the first empty level there, a defect's included. The smooth cutoff is centred at 570 eV, or 510 eV in HSE06. The film is a bulk cell with no surfaces, whose plane is held at this strain from the same composition's stress-free wurtzite phase (positive is tensile). Its height is free. The cations are in one fixed quasi-random arrangement. The 4f shell of Gd is held in the core. Coordinations are Hoppe's effective ones, with their weighted bond lengths. The dopants' and vacancies' sites aren't searched again in the reversed state, so it can differ in energy. Uniform reversal is a climbing elastic band on which the columns of atoms along c are held in step. The atoms are otherwise free. A barrier is its top over the starting state. That top wasn't tested for a second unstable direction, so a lower way may lie beside it. The polarisation is half the charge that a reversal moves along c, by Berry phases. Those phases, and the images' and the reversed state's energies, are at (¼, ¼, ¼). The steepest slope is the field along c at which the band's own path would run downhill throughout. Nothing is relaxed in a field, so it only estimates the intrinsic coercive field. Real films switch by nuclei and moving walls, at lower fields. The free path holds no atoms, and its barrier depends on the cell's size. It was searched with PET-MAD, on which its way between the saddles rests. The other methods have only the saddle that is highest in the main one.", "known_errors": ["The checks against measurements give mean differences, for r²SCAN+rVV10 unless another method is named. Our marks were set beforehand. A value's is in brackets, and changes between compositions or stresses have to be within 50% of their size, with 80% going the right way.", "The polarisation, against the remanent one of AlScN, AlBN, AlYN, AlGdN, GaScN and ZnMgO films: 7% off on 15 values (mark 10%); the changes are 37% off; 6 of 6 go the right way. This met our marks.", "The steepest slope of a uniform reversal's energy against its polarisation, in stress-free cells, against alloy films' coercive fields: 4.0 times as large on 9 values (mark 50%). This missed our marks. In clamped AlScN it's 6 times. Films switch by nuclei and moving walls.", "That slope's relative changes, against those of coercive fields: the changes are 39% off; 12 of 14 go the right way. This met our marks.", "Barriers have no measured values. Other dopants weren't checked, nor the effects of vacancies.", "VASP's r²SCAN+rVV10 differs by 1% on 6 barriers (of 228 meV per formula unit on average).", "In undoped crystals, on 24 barriers (of 409 meV per formula unit on average), the differences from the RPA are 3% for r²SCAN+rVV10, 4% for r²SCAN, 8% for PBEsol, 4% for LDA and 2% for HSE06.", "The free path is searched twice, the second time harder, and the lower sound one is kept. ", "Our DFT code warns that the Berry phases' mesh is coarse, but 2×2×4 k-points changed 7 polarisations by 0.2% at most.", "Another quasi-random arrangement of the dopants changed 12 uniform barriers by 4% on average, and 19 meV per formula unit at most."], "starting_state": {"r²SCAN+rVV10": {"a_A": 3.138, "c_A": 5.323, "c_over_a": 1.696, "mean_u": 0.3699, "least_and_most_buckling_of_a_column_A": [0.55, 0.76], "volume_per_cation_site_A3": 22.7, "by_element": {"Ga": {"coordination": 4.0, "bond_A": 1.927, "bader_charge_e": 1.66}, "Gd": {"coordination": 4.0, "bond_A": 2.199, "bader_charge_e": 1.88}, "N": {"coordination": 3.8, "bond_A": 1.934, "bader_charge_e": -1.68}}, "mean_stress_in_the_plane_GPa": -12.6}, "gap_eV": {"r²SCAN+rVV10": 2.42, "HSE06": 3.3}}, "uniform_reversal": {"by the layered hexagonal structure": {"motion": "Each buckled layer flattens, and buckles the other way.", "barrier_meV_per_formula_unit": {"r²SCAN+rVV10": 599.7, "r²SCAN": 570.1, "PBEsol": 565.2, "LDA": 602.1, "HSE06": 569.5}, "polarisation_uC_per_cm2": {"r²SCAN+rVV10": 140.6, "r²SCAN": 139.7, "PBEsol": 140.2, "LDA": 143.3}, "reversed_state's_energy_meV_per_formula_unit": {"r²SCAN+rVV10": 0.3, "r²SCAN": 0.3, "PBEsol": 0.2, "LDA": 0.3}, "no_field": "In r²SCAN+rVV10, r²SCAN, PBEsol and LDA the band takes another way, or is too irregular for one.", "r²SCAN+rVV10": {"anions'_mean_travel_against_the_cations_A": 1.385, "effective_charge_of_an_anion_over_that_travel_e": -2.88, "images": {"charge_switched_uC_per_cm2": [0.0, 1.9, 19.4, 52.6, 88.9, 122.4, 149.3, 184.2, 218.9, 250.5, 274.5, 280.8, 281.3], "energy_meV_per_formula_unit": [0.0, 27.4, 178.8, 402.9, 549.1, 591.5, 600.0, 579.1, 462.5, 263.8, 75.5, 10.3, 0.3], "largest_force_left_eV_per_A": 0.51}}, "top": {"r²SCAN+rVV10": {"a_A": 3.138, "c_A": 5.985, "c_over_a": 1.907, "mean_u": 0.5091, "least_and_most_buckling_of_a_column_A": [-0.07, -0.03], "volume_per_cation_site_A3": 25.52, "by_element": {"Ga": {"coordination": 3.2, "bond_A": 1.859, "bader_charge_e": 1.63}, "Gd": {"coordination": 3.9, "bond_A": 2.243, "bader_charge_e": 1.96}, "N": {"coordination": 3.0, "bond_A": 1.863, "bader_charge_e": -1.66}}, "mean_stress_in_the_plane_GPa": -12.5}, "gap_eV": {"r²SCAN+rVV10": 1.73, "HSE06": 2.52}}}}, "lowest_free_path_found": {"search": "PET-MAD relaxed 10 paths, towards 1 reversed state. The one that was kept, by its r²SCAN+rVV10 top, began as the route by the layered hexagonal structure, taken by single columns. It has 20 high summits in PET-MAD, of which r²SCAN+rVV10 refined 3.", "barrier_meV_per_formula_unit": {"r²SCAN+rVV10": 107.8, "r²SCAN": 101.0, "PBEsol": 101.3, "LDA": 108.8, "HSE06": 97.8}, "r²SCAN+rVV10": {"barrier_eV_per_cell": 5.17, "barrier_over_the_lowest_uniform_one": 0.18, "columns_at_the_top": {"under a fifth of the way": 4, "on their way": 1, "over four fifths of the way": 19}}, "top": {"r²SCAN+rVV10": {"a_A": 3.138, "c_A": 5.46, "c_over_a": 1.74, "mean_u": 0.5833, "least_and_most_buckling_of_a_column_A": [-0.81, 0.82], "volume_per_cation_site_A3": 23.28, "by_element": {"Ga": {"coordination": 3.9, "bond_A": 1.921, "bader_charge_e": 1.66}, "Gd": {"coordination": 4.0, "bond_A": 2.209, "bader_charge_e": 1.89}, "N": {"coordination": 3.8, "bond_A": 1.929, "bader_charge_e": -1.68}}, "mean_stress_in_the_plane_GPa": -12.4}, "gap_eV": {"r²SCAN+rVV10": 2.34, "HSE06": 3.21}}}, "changes": {"from": "GaN with Gd on 8.33% of the cation sites, as a (0001) film at 0% biaxial strain", "the barrier to uniform reversal by the layered hexagonal structure, in meV per formula unit": {"r²SCAN+rVV10": 86.3, "r²SCAN": 66.3, "PBEsol": 79.4, "LDA": 90.8, "HSE06": 58.0, "methods_agree_on_the_sign": "yes"}, "the barrier on the lowest free path found, in meV per formula unit": {"r²SCAN+rVV10": 7.7, "r²SCAN": 6.8, "PBEsol": 7.2, "LDA": 8.0, "HSE06": 6.2, "methods_agree_on_the_sign": "yes"}, "the polarisation that reverses by the layered hexagonal structure, in μC/cm²": {"r²SCAN+rVV10": 13.4, "r²SCAN": 13.1, "PBEsol": 13.3, "LDA": 13.8, "methods_agree_on_the_sign": "yes"}}, "r²SCAN+rVV10_structure_at_the_top_by_the_layered_hexagonal_structure": {"cell_A": [[9.414, 0.0, 0.0], [0.0, 10.87, 0.0], [0.0, 0.0, 11.97]], "fractional_positions": {"Ga": "0.0013 0.0136 0.9450; 0.1638 0.2665 0.9832; 0.9976 0.1639 0.2017; 0.1615 0.4254 0.2332; 0.9993 0.9909 0.4569; 0.1665 0.2355 0.4014; 0.9948 0.1682 0.6820; 0.1558 0.4095 0.6986; 0.0037 0.5114 0.0125; 0.1657 0.7545 0.9321; 0.9976 0.6807 0.2105; 0.1615 0.9118 0.1466; 0.9883 0.4989 0.4505; 0.1548 0.7515 0.4868; 0.9967 0.6495 0.7617; 0.1591 0.9201 0.7296; 0.3353 0.0080 0.9818; 0.4990 0.2594 0.9816; 0.3320 0.1717 0.1800; 0.4987 0.4207 0.2217; 0.5075 0.2293 0.4530; 0.3260 0.1545 0.7060; 0.3308 0.5064 0.9652; 0.5028 0.7483 0.9281; 0.3296 0.6738 0.2257; 0.5100 0.9049 0.1641; 0.5054 0.7637 0.5506; 0.3174 0.6718 0.7125; 0.4926 0.9232 0.7544; 0.6702 0.0098 0.9301; 0.8337 0.2585 0.9884; 0.6649 0.1637 0.1766; 0.8185 0.4248 0.1830; 0.6915 0.0000 0.4899; 0.8318 0.2500 0.4018; 0.6636 0.1646 0.7231; 0.8438 0.4066 0.7452; 0.6686 0.5133 0.9552; 0.8259 0.7546 0.9492; 0.8385 0.9187 0.2112; 0.6785 0.4731 0.5171; 0.8489 0.7463 0.5445; 0.6729 0.6594 0.7090; 0.8416 0.9181 0.7422", "Gd": "0.3625 0.9569 0.3762; 0.4962 0.4078 0.7390; 0.3353 0.4970 0.4743; 0.6628 0.6682 0.3160", "N": "0.9954 0.0021 0.1615; 0.1638 0.2508 0.2227; 0.9947 0.1562 0.4311; 0.1415 0.4056 0.4188; 0.0032 0.0164 0.7499; 0.1682 0.2453 0.6707; 0.0004 0.1828 0.9618; 0.1766 0.4283 0.0239; 0.9929 0.5115 0.1972; 0.1692 0.7435 0.1700; 0.0082 0.6458 0.5278; 0.1462 0.8968 0.4147; 0.0113 0.4801 0.7749; 0.1546 0.7549 0.7582; 0.9941 0.6692 0.9536; 0.1658 0.9212 0.9716; 0.3389 0.9971 0.1661; 0.5002 0.2610 0.1712; 0.3437 0.1628 0.4028; 0.5189 0.3799 0.5270; 0.3276 0.9882 0.6994; 0.4883 0.2125 0.7717; 0.3264 0.1768 0.9927; 0.4969 0.4238 0.9395; 0.3370 0.5082 0.2650; 0.4768 0.7763 0.2588; 0.3314 0.6946 0.5217; 0.5308 0.9149 0.4965; 0.3089 0.5062 0.6848; 0.5011 0.7482 0.7293; 0.3336 0.6666 0.9276; 0.4952 0.9224 0.9315; 0.6700 0.9941 0.1805; 0.8297 0.2530 0.2172; 0.6745 0.1503 0.4217; 0.8199 0.4214 0.4278; 0.6695 0.0001 0.7491; 0.8226 0.2533 0.6824; 0.6689 0.1695 0.9873; 0.8278 0.4256 0.0097; 0.6546 0.5124 0.2032; 0.8560 0.7686 0.2782; 0.6697 0.6485 0.5388; 0.8529 0.9182 0.5360; 0.6956 0.5088 0.7780; 0.8406 0.7473 0.7247; 0.6608 0.6803 0.9931; 0.8377 0.9203 0.9269"}}, "run_times": ["one route's r²SCAN+rVV10 relaxations and elastic bands in our DFT code, with starts and steps from PET-MAD (96 atoms): 4,132 s on 8 vCPUs (Intel Xeon).", "a search for paths with PET-MAD, and its r²SCAN+rVV10 saddles in our DFT code, 2 runs (96 atoms): 1,820 to 3,524 s each on 16 vCPUs (Intel Xeon).", "r²SCAN+rVV10 single points in our DFT code, with a search for lower electronic states and Bader charges (96 atoms): 1,492 s on 8 vCPUs (Intel Xeon).", "the phases, bands and saddle relaxed again in r²SCAN, in our DFT code, with steps from PET-MAD (96 atoms): 870 s on 8 vCPUs (Intel Xeon).", "r²SCAN single points in our DFT code, with a search for lower electronic states (96 atoms): 744 s on 8 vCPUs (Intel Xeon).", "the phases, bands and saddle relaxed again in PBEsol, in our DFT code, with steps from PET-MAD (96 atoms): 562 s on 8 vCPUs (Intel Xeon).", "PBEsol single points in our DFT code, with a search for lower electronic states (96 atoms): 116 s on 8 vCPUs (AMD EPYC).", "the phases, bands and saddle relaxed again in LDA, in our DFT code, with steps from PET-MAD (96 atoms): 285 s on 8 vCPUs (AMD EPYC).", "LDA single points in our DFT code, with a search for lower electronic states (96 atoms): 247 s on 8 vCPUs (AMD EPYC).", "HSE06 single points in our DFT code, with a search for lower electronic states (96 atoms): 1,112 s on 16 vCPUs (Intel Xeon).", "r²SCAN+rVV10 single points in our DFT code, with a search for lower electronic states and Berry phases (96 atoms): 1,932 s on 8 vCPUs (Intel Xeon).", "r²SCAN single points in our DFT code, with a search for lower electronic states and Berry phases (96 atoms): 444 s on 8 vCPUs (AMD EPYC).", "PBEsol single points in our DFT code, with a search for lower electronic states and Berry phases (96 atoms): 458 s on 8 vCPUs (AMD EPYC).", "LDA single points in our DFT code, with a search for lower electronic states and Berry phases (96 atoms): 759 s on 8 vCPUs (Intel Xeon)."]}